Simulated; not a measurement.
{"material": "TaNi₂ on Ga₂AsSb(110)", "family": "metallic compounds on III–V and II–VI semiconductors", "design": {"semiconductor": "Ga2AsSb", "face": "(110)", "contact": "TaNi2"}, "name": "TaNi₂ on Ga₂AsSb(110)", "semiconductor": "Ga2AsSb", "semiconductor_face": "(110)", "contact": "TaNi2", "contact_structure": "relaxed from COD 1522278", "contact_space_group": "I4/mmm", "spin": "none, so any magnetic order is left out", "terminating_element": null, "segregated_element": null, "method": "Periodic cells of alternating semiconductor and contact, each with two interfaces and its own orientation of the contact, which takes the strain. The learned potential PET-MAD chose each cell's endings and arrangement. Our DFT code then relaxed all but the semiconductor's middle in r²SCAN (PAW, 480 eV). A barrier joins r²SCAN's Fermi level to the bulk's HSE06 band edges through the electrostatic potential in that middle, with spin–orbit coupling in the valence edge. It and the interface energy are means of the cell's two interfaces. The interface energy is against the bulk semiconductor and the strained contact, whose strain energy is the learned potential's, at the chemical potentials given, which are in the middle of any range that is left free, and against the pure element for any added atoms. That with no reservoir has each cell at the potentials that favour it least, of those that the two crystals allow with the difference between the two mixed elements held as given. A relaxation has settled once its forces are under 0.12 eV/Å and the next step promises under 0.03 eV, or once they are under 0.35 eV/Å and two steps have gained under 0.03 eV.", "check_against_measurements": {"summary": "This method failed its comparison with measurements on such contacts. Against 47 published barriers of cleanly laid contacts on III–V crystals, nearly all pure metals and two on an antimony-covered face, it was 0.30 eV off (root mean square), and 0.19 eV too low on average. The difference between two contacts on one crystal was 0.22 eV off, which is worse than the 0.17 eV of predicting none, though the difference between two semiconductors under one metal did beat that. These compounds, the ordered alloys and interface energies are unchecked. So these values are this method's, and aren't known to be a real contact's.", "properties": {}}, "notes": ["arsenic's chemical potential is against its layers as r²SCAN relaxed them, which lie much further apart than in grey arsenic", "every interface is clean and at 0 K; the search lets the outer 3 to 4 Å of each crystal mix, which for a reactive metal can take up most or all of the contact, as that may be only 11 Å thick", "the search is short and can miss the lowest arrangement, and the barriers have no image lowering or band bending", "the k-mesh is shifted to leave out the zone's centre, so states at a band's very edge aren't sampled; a negative barrier means that the Fermi level lies in the band, and its size is rough", "VASP supplied the band edges' small steps from the k-mesh to the true extrema, and the spin–orbit shift", "the two mixed elements' chemical potentials differ as the energies of formation of GaAs and GaSb do, or as nearly as the contact allows", "Ga₂AsSb is an ordered crystal, which stands for the alloy with equal parts", "a parent compound's calculated gap is 0.2 to 0.4 eV too narrow, so this crystal's is probably narrower than the real alloy's"], "caution": "Some of these results are doubtful; see the notes after them.", "electron_barrier_eV": -0.03, "hole_barrier_eV": 0.44, "hse06_band_gap_eV": 0.41, "interface_energy_J_per_m2": 0.92, "interface_energy_with_no_reservoir_J_per_m2": 1.18, "values_are": "means over the cells", "cells_without_a_result": 0, "barrier_standard_error_eV": 0.08, "barrier_standard_error_is": "from the 0.14 eV by which such a contact's cells usually scatter", "chemical_potentials_against_the_elements_eV": {"Ga": -0.2, "As": -0.63, "Sb": -0.2, "Ta": -0.48, "Ni": -0.24}, "cells": [{"contact_face": "(101)", "contact_strains_percent": [-1.0, -6.1], "area_angstrom2": 49.3, "formula": "As14Ga26Ni32Sb12Ta14", "electron_barrier_eV": 0.0, "hole_barrier_eV": 0.41, "interface_energy_J_per_m2": 0.8, "rough_electron_barriers_at_the_semiconductors_upper_and_lower_faces_from_the_field_in_its_middle_eV": [-0.1, 0.1], "k_mesh": [4, 4, 1], "largest_force_eV_per_angstrom": 0.112, "relaxation_settled": true, "thickest_mixed_layer_angstrom": 0.4, "contact_atoms": 46, "contact_atoms_over_3.6_angstrom_from_the_semiconductors": 22, "structure_from_the_learned_potential": {"lattice_angstrom": [[0.0, 5.905, 0.0], [-8.351, 0.0, 0.0], [-2.958, 2.477, 37.893]], "species": ["Ta", "Ta", "Ta", "Ta", "Ni", "Ni", "Ni", "Ni", "Ni", "Ni", "Ni", "Ni", "Ga", "Ga", "Ta", "Ta", "As", "As", "Sb", "Sb", "Ga", "Ga", "Ga", "Ga", "As", "As", "Ga", "Ga", "Sb", "Sb", "As", "Ga", "As", "Ga", "Ga", "Sb", "Ga", "Sb", "As", "Ga", "As", "Ga", "Ga", "Sb", "Ga", "Sb", "As", "Ga", "As", "Ga", "Ga", "Sb", "Ga", "Sb", "As", "As", "Ga", "Ga", "Ga", "Ga", "Sb", "Sb", "As", "Ga", "As", "Ga", "Ni", "Ni", "Ni", "Ni", "Ni", "Ni", "Ni", "Ni", "Ta", "Ta", "Ta", "Ta", "Ni", "Ni", "Ni", "Ni", "Ni", "Ni", "Ni", "Ni", "Ta", "Ta", "Ta", "Ta", "Ni", "Ni", "Ni", "Ni", "Ni", "Ni", "Ni", "Ni"], "cartesian_positions_angstrom": [[-4.853, 4.487, -17.427], [-0.684, 3.023, -17.431], [-0.728, 5.963, -17.359], [-4.89, 1.547, -17.32], [-2.536, 4.355, -16.398], [-2.538, 1.673, -16.35], [-6.702, 5.837, -16.316], [-6.703, 3.127, -16.343], [-0.106, 1.582, -15.413], [-0.231, 4.46, -15.328], [-4.298, 5.942, -15.31], [-4.36, 3.029, -15.258], [-1.922, 6.019, -14.608], [-6.118, 1.508, -14.544], [-6.224, 4.468, -14.34], [-1.947, 2.96, -14.252], [-3.822, 4.505, -13.314], [-0.016, 4.164, -12.968], [-6.273, 1.539, -11.713], [-2.121, 1.587, -11.659], [-0.051, 5.944, -11.26], [-4.181, 5.91, -11.24], [-6.259, 3.084, -9.494], [-2.065, 3.074, -9.463], [-4.163, 4.426, -9.305], [0.009, 4.458, -9.308], [-4.178, 5.831, -7.265], [0.004, 5.828, -7.256], [-6.266, 1.504, -7.36], [-2.083, 1.499, -7.345], [-4.176, 4.429, -5.22], [-6.264, 3.055, -5.22], [-8.351, 4.429, -5.22], [-2.088, 3.055, -5.22], [-4.176, 5.803, -3.132], [-6.264, 1.476, -3.132], [-8.351, 5.803, -3.132], [-2.088, 1.476, -3.132], [-4.176, 4.429, -1.044], [-6.264, 3.055, -1.044], [-8.351, 4.429, -1.044], [-2.088, 3.055, -1.044], [-4.176, 5.803, 1.044], [-6.264, 1.476, 1.044], [-8.351, 5.803, 1.044], [-2.088, 1.476, 1.044], [-4.176, 4.429, 3.132], [-6.264, 3.055, 3.132], [-8.351, 4.429, 3.132], [-2.088, 3.055, 3.132], [-4.176, 5.803, 5.22], [-6.264, 1.476, 5.22], [-8.351, 5.803, 5.22], [-2.088, 1.476, 5.22], [-4.19, 4.399, 7.247], [0.007, 4.385, 7.268], [-6.258, 3.056, 7.298], [-2.107, 3.036, 7.361], [-8.283, 5.918, 9.158], [-4.216, 5.713, 9.297], [-6.247, 1.688, 9.543], [-2.086, 1.483, 9.554], [-4.041, 4.119, 11.447], [-8.213, 2.56, 11.48], [-8.258, 5.398, 11.638], [-4.052, 1.106, 11.689], [-5.81, 2.632, 12.037], [-1.658, 1.124, 12.194], [-1.689, 4.0, 12.26], [-5.877, 5.424, 12.305], [-7.623, 1.104, 13.28], [-3.472, 2.658, 13.356], [-3.478, 5.43, 13.333], [-7.647, 3.927, 13.366], [-5.32, 1.084, 14.308], [-1.147, 5.502, 14.327], [-1.161, 2.529, 14.365], [-5.349, 4.013, 14.365], [-2.958, 1.04, 15.331], [-7.148, 2.48, 15.368], [-7.135, 5.55, 15.356], [-2.969, 4.054, 15.41], [-0.582, 4.047, 16.374], [-4.779, 5.541, 16.412], [-0.612, 1.033, 16.433], [-4.769, 2.499, 16.376], [-6.573, 4.012, 17.397], [-2.416, 5.493, 17.448], [-6.597, 1.066, 17.452], [-2.394, 2.545, 17.413], [-4.206, 3.971, 18.425], [-0.055, 5.435, 18.48], [-4.229, 1.116, 18.471], [-0.031, 2.599, 18.452], [-1.865, 3.974, 19.547], [-6.015, 5.442, 19.434], [-1.827, 1.101, 19.456], [-6.045, 2.587, 19.53]]}, "structure_relaxed_in_r2scan": {"lattice_angstrom": [[0.0, 5.905, 0.0], [-8.351, 0.0, 0.0], [-2.954, 2.457, 37.881]], "species": ["Ta", "Ta", "Ta", "Ta", "Ni", "Ni", "Ni", "Ni", "Ni", "Ni", "Ni", "Ni", "Ga", "Ga", "Ta", "Ta", "As", "As", "Sb", "Sb", "Ga", "Ga", "Ga", "Ga", "As", "As", "Ga", "Ga", "Sb", "Sb", "As", "Ga", "As", "Ga", "Ga", "Sb", "Ga", "Sb", "As", "Ga", "As", "Ga", "Ga", "Sb", "Ga", "Sb", "As", "Ga", "As", "Ga", "Ga", "Sb", "Ga", "Sb", "As", "As", "Ga", "Ga", "Ga", "Ga", "Sb", "Sb", "As", "Ga", "As", "Ga", "Ni", "Ni", "Ni", "Ni", "Ni", "Ni", "Ni", "Ni", "Ta", "Ta", "Ta", "Ta", "Ni", "Ni", "Ni", "Ni", "Ni", "Ni", "Ni", "Ni", "Ta", "Ta", "Ta", "Ta", "Ni", "Ni", "Ni", "Ni", "Ni", "Ni", "Ni", "Ni"], "cartesian_positions_angstrom": [[-4.847, 4.517, -17.421], [-0.677, 3.046, -17.405], [-0.72, 5.989, -17.36], [-4.887, 1.58, -17.314], [-2.534, 4.386, -16.408], [-2.544, 1.68, -16.354], [-6.695, 5.877, -16.317], [-6.71, 3.153, -16.302], [-0.092, 1.6, -15.401], [-0.216, 4.524, -15.304], [-4.302, 5.964, -15.299], [-4.355, 3.082, -15.267], [-1.948, 6.031, -14.624], [-6.106, 1.544, -14.536], [-6.217, 4.52, -14.316], [-1.915, 2.966, -14.255], [-3.805, 4.498, -13.342], [0.015, 4.113, -12.934], [-6.287, 1.488, -11.728], [-2.16, 1.586, -11.684], [-0.088, 5.922, -11.295], [-4.2, 5.879, -11.235], [-6.266, 3.076, -9.518], [-2.068, 3.058, -9.471], [-4.166, 4.406, -9.3], [0.001, 4.456, -9.312], [-4.186, 5.828, -7.268], [0.004, 5.819, -7.259], [-6.271, 1.501, -7.37], [-2.086, 1.486, -7.344], [-4.176, 4.429, -5.22], [-6.264, 3.055, -5.22], [-8.351, 4.429, -5.22], [-2.088, 3.055, -5.22], [-4.176, 5.803, -3.132], [-6.264, 1.476, -3.132], [-8.351, 5.803, -3.132], [-2.088, 1.476, -3.132], [-4.176, 4.429, -1.044], [-6.264, 3.055, -1.044], [-8.351, 4.429, -1.044], [-2.088, 3.055, -1.044], [-4.176, 5.803, 1.044], [-6.264, 1.476, 1.044], [-8.351, 5.803, 1.044], [-2.088, 1.476, 1.044], [-4.176, 4.429, 3.132], [-6.264, 3.055, 3.132], [-8.351, 4.429, 3.132], [-2.088, 3.055, 3.132], [-4.176, 5.803, 5.22], [-6.264, 1.476, 5.22], [-8.351, 5.803, 5.22], [-2.088, 1.476, 5.22], [-4.19, 4.381, 7.217], [0.012, 4.384, 7.25], [-6.258, 3.047, 7.307], [-2.103, 3.032, 7.372], [-8.28, 5.905, 9.16], [-4.248, 5.701, 9.269], [-6.24, 1.68, 9.547], [-2.105, 1.425, 9.517], [-4.055, 4.154, 11.467], [-8.24, 2.581, 11.528], [-8.247, 5.404, 11.655], [-4.045, 1.106, 11.701], [-5.826, 2.609, 12.042], [-1.667, 1.114, 12.182], [-1.715, 4.038, 12.293], [-5.886, 5.441, 12.318], [-7.634, 1.106, 13.321], [-3.477, 2.619, 13.404], [-3.489, 5.455, 13.38], [-7.651, 3.951, 13.396], [-5.331, 1.082, 14.332], [-1.158, 5.513, 14.328], [-1.159, 2.539, 14.366], [-5.35, 4.013, 14.356], [-2.969, 1.069, 15.354], [-7.154, 2.507, 15.377], [-7.146, 5.523, 15.361], [-2.972, 4.036, 15.407], [-0.578, 4.038, 16.378], [-4.771, 5.52, 16.402], [-0.593, 1.05, 16.434], [-4.761, 2.523, 16.404], [-6.568, 4.018, 17.409], [-2.402, 5.497, 17.44], [-6.582, 1.066, 17.445], [-2.39, 2.551, 17.43], [-4.204, 4.005, 18.437], [-0.044, 5.464, 18.456], [-4.226, 1.091, 18.456], [-0.031, 2.578, 18.44], [-1.838, 3.997, 19.544], [-6.003, 5.448, 19.449], [-1.818, 1.095, 19.469], [-6.021, 2.589, 19.521]]}}, {"contact_face": "(103)", "contact_strains_percent": [2.2, -6.1], "area_angstrom2": 74.0, "formula": "As15Ga37Ni54Sb18Ta26", "electron_barrier_eV": -0.16, "hole_barrier_eV": 0.57, "interface_energy_J_per_m2": 0.94, "k_mesh": [4, 2, 1], "largest_force_eV_per_angstrom": 0.107, "relaxation_settled": true, "thickest_mixed_layer_angstrom": 0.3, "contact_atoms": 80, "contact_atoms_over_3.6_angstrom_from_the_semiconductors": 47, "structure_from_the_learned_potential": {"lattice_angstrom": [[0.0, 5.905, 0.0], [-12.527, 0.0, 0.0], [-5.404, -1.613, 37.648]], "species": ["Ni", "Ni", "Ni", "Ta", "Ni", "Ta", "Ni", "Ta", "Ni", "Ta", "Ni", "Ni", "Ga", "Ni", "Ni", "Ta", "Ni", "Ni", "Ni", "Ta", "Ta", "Ni", "Ni", "Ni", "Ga", "Ga", "Sb", "Sb", "Ga", "Sb", "As", "As", "As", "Ga", "Ga", "Ga", "Ga", "Ga", "Ga", "Sb", "Sb", "Sb", "As", "Ga", "As", "Ga", "As", "Ga", "Ga", "Sb", "Ga", "Sb", "Ga", "Sb", "As", "Ga", "As", "Ga", "As", "Ga", "Ga", "Sb", "Ga", "Sb", "Ga", "Sb", "As", "Ga", "As", "Ga", "As", "Ga", "Ga", "Sb", "Ga", "Sb", "Ga", "Sb", "As", "As", "As", "Ga", "Ga", "Ga", "Ga", "Sb", "Ga", "Ga", "Sb", "Sb", "Ga", "Ga", "Ni", "Ta", "Ni", "Ni", "Ta", "Ni", "Ni", "Ni", "Ga", "Ta", "Ni", "Ni", "Ni", "Ta", "Ta", "Ni", "Ni", "Ni", "Ni", "Ta", "Ta", "Ni", "Ni", "Ni", "Ni", "Ni", "Ta", "Ta", "Ta", "Ta", "Ni", "Ni", "Ni", "Ni", "Ni", "Ni", "Ni", "Ni", "Ta", "Ta", "Ta", "Ta", "Ni", "Ni", "Ni", "Ni", "Ni", "Ni", "Ni", "Ni", "Ta", "Ta", "Ta", "Ta", "Ni", "Ni", "Ni", "Ni"], "cartesian_positions_angstrom": [[-9.788, 4.405, -15.744], [-3.554, 2.791, -15.685], [-3.477, 5.936, -15.694], [-7.652, 2.882, -15.74], [-9.729, 1.352, -15.702], [-1.432, 4.358, -15.696], [-5.57, 4.438, -15.722], [-7.66, 5.804, -15.701], [-11.823, 2.812, -15.695], [-1.401, 1.423, -15.659], [-11.877, 5.904, -15.634], [-5.634, 1.325, -15.623], [-3.911, 4.354, -13.802], [-12.261, 4.228, -13.722], [-5.996, 3.042, -13.77], [-10.194, 2.873, -13.754], [-8.188, 4.337, -13.702], [-1.934, 2.936, -13.67], [-8.018, 1.44, -13.696], [-10.263, 5.799, -13.645], [-4.014, 1.401, -13.621], [-1.837, 5.735, -13.621], [-6.016, 5.65, -13.486], [-12.384, 1.511, -13.504], [-0.097, 5.388, -11.747], [-8.275, 5.515, -11.662], [-6.347, 1.705, -11.703], [-1.998, 1.552, -11.565], [-4.252, 5.655, -11.498], [-10.618, 1.452, -11.361], [-0.009, 4.461, -9.402], [-4.169, 4.401, -9.396], [-8.331, 4.462, -9.388], [-6.282, 3.065, -9.402], [-2.04, 3.056, -9.373], [-10.445, 3.129, -9.326], [-4.176, 5.797, -7.301], [-0.001, 5.813, -7.298], [-8.347, 5.809, -7.29], [-6.258, 1.468, -7.331], [-2.094, 1.465, -7.307], [-10.434, 1.477, -7.298], [-8.351, 4.429, -5.22], [-10.439, 3.055, -5.22], [-4.176, 4.429, -5.22], [-6.264, 3.055, -5.22], [-12.527, 4.429, -5.22], [-2.088, 3.055, -5.22], [-8.351, 5.803, -3.132], [-10.439, 1.476, -3.132], [-4.176, 5.803, -3.132], [-6.264, 1.476, -3.132], [-12.527, 5.803, -3.132], [-2.088, 1.476, -3.132], [-8.351, 4.429, -1.044], [-10.439, 3.055, -1.044], [-4.176, 4.429, -1.044], [-6.264, 3.055, -1.044], [-12.527, 4.429, -1.044], [-2.088, 3.055, -1.044], [-8.351, 5.803, 1.044], [-10.439, 1.476, 1.044], [-4.176, 5.803, 1.044], [-6.264, 1.476, 1.044], [-12.527, 5.803, 1.044], [-2.088, 1.476, 1.044], [-8.351, 4.429, 3.132], [-10.439, 3.055, 3.132], [-4.176, 4.429, 3.132], [-6.264, 3.055, 3.132], [-12.527, 4.429, 3.132], [-2.088, 3.055, 3.132], [-8.351, 5.803, 5.22], [-10.439, 1.476, 5.22], [-4.176, 5.803, 5.22], [-6.264, 1.476, 5.22], [-12.527, 5.803, 5.22], [-2.088, 1.476, 5.22], [-4.157, 4.437, 7.308], [-8.38, 4.45, 7.302], [-12.522, 4.402, 7.314], [-6.262, 3.127, 7.24], [-2.1, 3.055, 7.291], [-10.436, 3.039, 7.325], [-8.341, 5.81, 9.399], [-6.099, 1.519, 9.353], [-4.068, 5.653, 9.482], [-12.447, 5.575, 9.459], [-2.072, 1.521, 9.469], [-10.458, 1.618, 9.604], [-8.811, 4.113, 11.277], [-4.32, 4.027, 11.402], [-10.799, 5.516, 11.615], [-6.558, 5.661, 11.582], [-4.449, 1.416, 11.629], [-2.474, 5.668, 11.618], [-0.217, 1.258, 11.629], [-8.822, 1.323, 11.723], [-2.29, 2.731, 11.671], [-10.828, 2.905, 11.746], [-0.375, 4.231, 11.802], [-6.613, 2.734, 11.827], [-4.87, 5.617, 13.524], [-11.144, 1.224, 13.632], [-4.959, 2.814, 13.703], [-9.147, 5.681, 13.737], [-2.875, 1.278, 13.698], [-11.241, 4.256, 13.779], [-0.764, 5.814, 13.703], [-7.015, 1.154, 13.694], [-0.706, 2.628, 13.701], [-2.745, 4.211, 13.72], [-9.136, 2.753, 13.77], [-7.072, 4.324, 13.732], [-7.488, 2.733, 15.743], [-1.192, 4.21, 15.728], [-7.533, 5.717, 15.815], [-1.264, 1.286, 15.767], [-11.674, 2.731, 15.775], [-5.431, 4.242, 15.763], [-11.685, 5.716, 15.786], [-5.406, 1.259, 15.725], [-3.336, 2.772, 15.759], [-9.597, 4.215, 15.816], [-3.326, 5.676, 15.737], [-9.593, 1.276, 15.772], [-10.066, 2.721, 17.852], [-3.8, 4.227, 17.821], [-10.05, 5.73, 17.837], [-3.787, 1.267, 17.808], [-1.709, 2.749, 17.817], [-7.966, 4.218, 17.847], [-1.71, 5.693, 17.811], [-7.962, 1.282, 17.846], [-5.874, 2.738, 17.82], [-12.132, 4.227, 17.818], [-5.884, 5.712, 17.836], [-12.161, 1.263, 17.852], [-12.597, 2.766, 19.874], [-6.349, 4.228, 19.902], [-12.61, 5.673, 19.89], [-6.335, 1.272, 19.905], [-4.264, 2.746, 19.894], [-10.5, 4.236, 19.881], [-4.25, 5.69, 19.883], [-10.534, 1.26, 19.924], [-8.461, 2.728, 19.935], [-2.161, 4.214, 19.862], [-8.417, 5.722, 19.9], [-2.161, 1.269, 19.889]]}, "structure_relaxed_in_r2scan": {"lattice_angstrom": [[0.0, 5.905, 0.0], [-12.527, 0.0, 0.0], [-5.422, -1.622, 37.645]], "species": ["Ni", "Ni", "Ni", "Ta", "Ni", "Ta", "Ni", "Ta", "Ni", "Ta", "Ni", "Ni", "Ga", "Ni", "Ni", "Ta", "Ni", "Ni", "Ni", "Ta", "Ta", "Ni", "Ni", "Ni", "Ga", "Ga", "Sb", "Sb", "Ga", "Sb", "As", "As", "As", "Ga", "Ga", "Ga", "Ga", "Ga", "Ga", "Sb", "Sb", "Sb", "As", "Ga", "As", "Ga", "As", "Ga", "Ga", "Sb", "Ga", "Sb", "Ga", "Sb", "As", "Ga", "As", "Ga", "As", "Ga", "Ga", "Sb", "Ga", "Sb", "Ga", "Sb", "As", "Ga", "As", "Ga", "As", "Ga", "Ga", "Sb", "Ga", "Sb", "Ga", "Sb", "As", "As", "As", "Ga", "Ga", "Ga", "Ga", "Sb", "Ga", "Ga", "Sb", "Sb", "Ga", "Ga", "Ni", "Ta", "Ni", "Ni", "Ta", "Ni", "Ni", "Ni", "Ga", "Ta", "Ni", "Ni", "Ni", "Ta", "Ta", "Ni", "Ni", "Ni", "Ni", "Ta", "Ta", "Ni", "Ni", "Ni", "Ni", "Ni", "Ta", "Ta", "Ta", "Ta", "Ni", "Ni", "Ni", "Ni", "Ni", "Ni", "Ni", "Ni", "Ta", "Ta", "Ta", "Ta", "Ni", "Ni", "Ni", "Ni", "Ni", "Ni", "Ni", "Ni", "Ta", "Ta", "Ta", "Ta", "Ni", "Ni", "Ni", "Ni"], "cartesian_positions_angstrom": [[-9.754, 4.396, -15.734], [-3.515, 2.773, -15.706], [-3.465, 5.957, -15.701], [-7.638, 2.895, -15.711], [-9.729, 1.387, -15.694], [-1.429, 4.357, -15.681], [-5.541, 4.416, -15.734], [-7.641, 5.82, -15.684], [-11.788, 2.863, -15.686], [-1.372, 1.426, -15.666], [-11.839, 5.871, -15.642], [-5.603, 1.367, -15.636], [-3.895, 4.354, -13.824], [-12.262, 4.278, -13.735], [-5.997, 3.074, -13.741], [-10.219, 2.908, -13.671], [-8.211, 4.346, -13.669], [-1.955, 2.875, -13.656], [-8.019, 1.472, -13.664], [-10.281, 5.822, -13.631], [-4.034, 1.414, -13.608], [-1.842, 5.788, -13.628], [-6.018, 5.668, -13.574], [-12.359, 1.543, -13.545], [-0.088, 5.362, -11.74], [-8.322, 5.519, -11.649], [-6.36, 1.699, -11.702], [-2.009, 1.521, -11.546], [-4.284, 5.648, -11.512], [-10.64, 1.416, -11.311], [-0.029, 4.452, -9.396], [-4.182, 4.397, -9.404], [-8.335, 4.473, -9.383], [-6.294, 3.058, -9.412], [-2.061, 3.049, -9.378], [-10.452, 3.15, -9.316], [-4.182, 5.791, -7.31], [-0.008, 5.81, -7.305], [-8.348, 5.813, -7.289], [-6.26, 1.471, -7.328], [-2.103, 1.464, -7.305], [-10.439, 1.478, -7.3], [-8.351, 4.429, -5.22], [-10.439, 3.055, -5.22], [-4.176, 4.429, -5.22], [-6.264, 3.055, -5.22], [-12.527, 4.429, -5.22], [-2.088, 3.055, -5.22], [-8.351, 5.803, -3.132], [-10.439, 1.476, -3.132], [-4.176, 5.803, -3.132], [-6.264, 1.476, -3.132], [-12.527, 5.803, -3.132], [-2.088, 1.476, -3.132], [-8.351, 4.429, -1.044], [-10.439, 3.055, -1.044], [-4.176, 4.429, -1.044], [-6.264, 3.055, -1.044], [-12.527, 4.429, -1.044], [-2.088, 3.055, -1.044], [-8.351, 5.803, 1.044], [-10.439, 1.476, 1.044], [-4.176, 5.803, 1.044], [-6.264, 1.476, 1.044], [-12.527, 5.803, 1.044], [-2.088, 1.476, 1.044], [-8.351, 4.429, 3.132], [-10.439, 3.055, 3.132], [-4.176, 4.429, 3.132], [-6.264, 3.055, 3.132], [-12.527, 4.429, 3.132], [-2.088, 3.055, 3.132], [-8.351, 5.803, 5.22], [-10.439, 1.476, 5.22], [-4.176, 5.803, 5.22], [-6.264, 1.476, 5.22], [-12.527, 5.803, 5.22], [-2.088, 1.476, 5.22], [-4.165, 4.457, 7.306], [-8.393, 4.473, 7.311], [-12.541, 4.4, 7.31], [-6.27, 3.157, 7.225], [-2.121, 3.049, 7.308], [-10.45, 3.04, 7.338], [-8.344, 5.832, 9.422], [-6.084, 1.565, 9.35], [-4.135, 5.616, 9.53], [-12.463, 5.55, 9.471], [-2.12, 1.514, 9.492], [-10.493, 1.628, 9.605], [-8.811, 4.128, 11.272], [-4.314, 3.988, 11.404], [-10.783, 5.517, 11.63], [-6.533, 5.633, 11.553], [-4.414, 1.428, 11.621], [-2.465, 5.647, 11.608], [-0.196, 1.263, 11.608], [-8.854, 1.273, 11.72], [-2.26, 2.755, 11.654], [-10.799, 2.897, 11.731], [-0.341, 4.219, 11.799], [-6.62, 2.726, 11.8], [-4.881, 5.634, 13.509], [-11.151, 1.242, 13.632], [-4.966, 2.807, 13.688], [-9.138, 5.675, 13.712], [-2.872, 1.276, 13.675], [-11.218, 4.237, 13.757], [-0.759, 5.808, 13.692], [-7.016, 1.158, 13.739], [-0.723, 2.623, 13.71], [-2.751, 4.217, 13.708], [-9.114, 2.739, 13.724], [-7.041, 4.314, 13.749], [-7.488, 2.741, 15.732], [-1.213, 4.239, 15.721], [-7.524, 5.702, 15.797], [-1.25, 1.259, 15.763], [-11.666, 2.739, 15.768], [-5.406, 4.238, 15.754], [-11.673, 5.713, 15.771], [-5.407, 1.26, 15.728], [-3.317, 2.744, 15.758], [-9.582, 4.223, 15.793], [-3.325, 5.708, 15.751], [-9.564, 1.273, 15.758], [-10.047, 2.743, 17.824], [-3.789, 4.212, 17.805], [-10.044, 5.708, 17.812], [-3.791, 1.279, 17.81], [-1.7, 2.749, 17.823], [-7.952, 4.218, 17.833], [-1.703, 5.698, 17.824], [-7.952, 1.278, 17.836], [-5.858, 2.74, 17.812], [-12.129, 4.216, 17.82], [-5.862, 5.706, 17.833], [-12.14, 1.282, 17.846], [-12.608, 2.758, 19.874], [-6.338, 4.217, 19.887], [-12.615, 5.687, 19.882], [-6.338, 1.28, 19.887], [-4.261, 2.747, 19.893], [-10.509, 4.242, 19.878], [-4.248, 5.691, 19.887], [-10.52, 1.268, 19.891], [-8.446, 2.753, 19.931], [-2.156, 4.231, 19.895], [-8.406, 5.706, 19.89], [-2.164, 1.26, 19.895]]}}, {"contact_face": "(001)", "contact_strains_percent": [-0.4, -6.1], "area_angstrom2": 74.0, "formula": "As18Ga40Ni64Sb18Ta24", "electron_barrier_eV": 0.08, "hole_barrier_eV": 0.33, "interface_energy_J_per_m2": 1.01, "rough_electron_barriers_at_the_semiconductors_upper_and_lower_faces_from_the_field_in_its_middle_eV": [0.0, 0.17], "k_mesh": [4, 2, 1], "largest_force_eV_per_angstrom": 0.046, "relaxation_settled": true, "thickest_mixed_layer_angstrom": 0.0, "contact_atoms": 88, "contact_atoms_over_3.6_angstrom_from_the_semiconductors": 56, "structure_from_the_learned_potential": {"lattice_angstrom": [[0.0, 5.905, 0.0], [-12.527, 0.0, 0.0], [-5.765, -0.077, 39.795]], "species": ["Ta", "Ta", "Ta", "Ta", "Ta", "Ta", "Ta", "Ta", "Ni", "Ni", "Ni", "Ni", "Ni", "Ni", "Ni", "Ni", "Ni", "Ni", "Ni", "Ni", "Ni", "Ni", "Ni", "Ni", "Ga", "Ga", "Ga", "Ga", "Ga", "Sb", "Sb", "Sb", "As", "As", "As", "Ga", "Ga", "Ga", "Ga", "Ga", "Ga", "Sb", "Sb", "Sb", "As", "Ga", "As", "Ga", "As", "Ga", "Ga", "Sb", "Ga", "Sb", "Ga", "Sb", "As", "Ga", "As", "Ga", "As", "Ga", "Ga", "Sb", "Ga", "Sb", "Ga", "Sb", "As", "Ga", "As", "Ga", "As", "Ga", "Ga", "Sb", "Ga", "Sb", "Ga", "Sb", "As", "As", "As", "Ga", "Ga", "Ga", "Ga", "Ga", "Sb", "Ga", "Sb", "Sb", "Ga", "As", "Ga", "Ga", "Ga", "Ga", "As", "As", "Ni", "Ni", "Ni", "Ni", "Ni", "Ni", "Ni", "Ni", "Ni", "Ni", "Ni", "Ni", "Ni", "Ni", "Ni", "Ni", "Ta", "Ta", "Ta", "Ta", "Ta", "Ta", "Ta", "Ta", "Ni", "Ni", "Ni", "Ni", "Ni", "Ni", "Ni", "Ni", "Ni", "Ni", "Ni", "Ni", "Ni", "Ni", "Ni", "Ni", "Ta", "Ta", "Ta", "Ta", "Ta", "Ta", "Ta", "Ta", "Ni", "Ni", "Ni", "Ni", "Ni", "Ni", "Ni", "Ni", "Ni", "Ni", "Ni", "Ni", "Ni", "Ni", "Ni", "Ni"], "cartesian_positions_angstrom": [[-2.644, 0.56, -15.928], [-5.691, 0.574, -15.927], [-11.962, 0.602, -15.909], [-8.903, 0.589, -15.906], [-12.051, 3.527, -15.909], [-8.814, 3.54, -15.908], [-5.772, 3.529, -15.914], [-2.563, 3.542, -15.913], [-10.441, 4.943, -14.609], [-4.16, 2.101, -14.614], [-10.427, 2.156, -14.584], [-4.177, 4.938, -14.589], [-7.336, 5.108, -14.578], [-0.988, 5.109, -14.579], [-7.218, 1.96, -14.568], [-1.132, 1.959, -14.568], [-12.147, 3.462, -13.2], [-5.821, 3.635, -13.196], [-8.721, 3.47, -13.197], [-2.521, 3.647, -13.199], [-8.915, 0.649, -13.178], [-11.955, 0.657, -13.179], [-2.71, 0.457, -13.133], [-5.629, 0.467, -13.131], [-10.438, 4.95, -12.249], [-4.167, 2.142, -12.228], [-7.388, 5.059, -11.981], [-0.947, 5.058, -11.981], [-4.173, 4.94, -11.876], [-10.432, 2.115, -11.77], [-1.235, 1.996, -11.746], [-7.11, 1.995, -11.742], [-0.053, 4.621, -9.421], [-8.29, 4.621, -9.42], [-4.171, 4.293, -9.418], [-10.435, 3.31, -9.336], [-1.975, 3.074, -9.289], [-6.37, 3.076, -9.286], [-4.174, 5.73, -7.355], [-12.516, 5.836, -7.276], [-8.359, 5.836, -7.275], [-10.437, 1.538, -7.363], [-2.1, 1.429, -7.293], [-6.247, 1.428, -7.292], [-8.351, 4.429, -5.22], [-10.439, 3.055, -5.22], [-4.176, 4.429, -5.22], [-6.264, 3.055, -5.22], [-12.527, 4.429, -5.22], [-2.088, 3.055, -5.22], [-8.351, 5.803, -3.132], [-10.439, 1.476, -3.132], [-4.176, 5.803, -3.132], [-6.264, 1.476, -3.132], [-12.527, 5.803, -3.132], [-2.088, 1.476, -3.132], [-8.351, 4.429, -1.044], [-10.439, 3.055, -1.044], [-4.176, 4.429, -1.044], [-6.264, 3.055, -1.044], [-12.527, 4.429, -1.044], [-2.088, 3.055, -1.044], [-8.351, 5.803, 1.044], [-10.439, 1.476, 1.044], [-4.176, 5.803, 1.044], [-6.264, 1.476, 1.044], [-12.527, 5.803, 1.044], [-2.088, 1.476, 1.044], [-8.351, 4.429, 3.132], [-10.439, 3.055, 3.132], [-4.176, 4.429, 3.132], [-6.264, 3.055, 3.132], [-12.527, 4.429, 3.132], [-2.088, 3.055, 3.132], [-8.351, 5.803, 5.22], [-10.439, 1.476, 5.22], [-4.176, 5.803, 5.22], [-6.264, 1.476, 5.22], [-12.527, 5.803, 5.22], [-2.088, 1.476, 5.22], [-8.355, 4.312, 7.213], [-0.029, 4.466, 7.312], [-4.152, 4.446, 7.317], [-2.086, 3.079, 7.301], [-10.515, 3.045, 7.335], [-6.2, 3.038, 7.339], [-8.359, 6.052, 8.847], [-4.022, 5.751, 9.444], [-10.5, 1.448, 9.444], [-0.115, 5.716, 9.484], [-6.204, 1.42, 9.449], [-2.09, 1.684, 9.551], [-0.455, 4.982, 11.862], [-3.646, 4.843, 11.91], [-9.887, 2.101, 11.982], [-6.846, 1.936, 12.007], [-3.557, 2.082, 12.031], [-0.657, 1.911, 12.051], [-6.792, 5.065, 12.101], [-10.079, 4.826, 12.119], [-5.293, 3.479, 13.076], [-5.046, 0.496, 13.119], [-1.985, 3.625, 13.148], [-8.264, 3.54, 13.127], [-2.231, 0.364, 13.156], [-11.668, 3.374, 13.161], [-8.527, 0.441, 13.155], [-11.413, 0.606, 13.184], [-6.795, 1.892, 14.465], [-3.597, 2.089, 14.504], [-0.67, 1.892, 14.516], [-6.754, 5.044, 14.499], [-0.473, 5.051, 14.513], [-9.889, 2.112, 14.505], [-10.019, 4.824, 14.508], [-3.714, 4.821, 14.545], [-8.416, 0.499, 15.817], [-11.462, 0.541, 15.836], [-8.314, 3.482, 15.827], [-5.179, 0.527, 15.834], [-5.277, 3.438, 15.831], [-2.155, 0.48, 15.86], [-11.564, 3.438, 15.85], [-2.058, 3.482, 15.864], [-0.589, 1.874, 17.211], [-9.881, 2.093, 17.189], [-6.85, 1.876, 17.179], [-3.63, 2.087, 17.204], [-0.489, 5.046, 17.21], [-9.979, 4.834, 17.176], [-6.753, 5.044, 17.175], [-3.728, 4.826, 17.215], [-2.212, 0.458, 18.512], [-11.395, 0.559, 18.5], [-8.468, 0.459, 18.488], [-5.141, 0.558, 18.501], [-2.007, 3.51, 18.511], [-11.599, 3.412, 18.502], [-8.263, 3.51, 18.49], [-5.348, 3.409, 18.498], [-3.691, 4.893, 19.867], [-0.522, 4.978, 19.863], [-9.948, 4.891, 19.847], [-6.784, 4.978, 19.851], [-3.656, 2.027, 19.863], [-0.554, 1.939, 19.864], [-9.913, 2.025, 19.853], [-6.822, 1.939, 19.854], [-2.21, 0.482, 21.224], [-11.395, 0.53, 21.212], [-8.467, 0.468, 21.208], [-5.137, 0.543, 21.22], [-2.003, 3.485, 21.221], [-11.6, 3.43, 21.216], [-8.263, 3.493, 21.212], [-5.342, 3.424, 21.218], [-3.699, 4.83, 22.53], [-0.52, 5.041, 22.521], [-9.958, 4.821, 22.514], [-6.77, 5.04, 22.518], [-3.647, 2.095, 22.532], [-0.558, 1.877, 22.527], [-9.904, 2.086, 22.513], [-6.837, 1.878, 22.523]]}, "structure_relaxed_in_r2scan": {"lattice_angstrom": [[0.0, 5.905, 0.0], [-12.527, 0.0, 0.0], [-5.729, -0.108, 39.803]], "species": ["Ta", "Ta", "Ta", "Ta", "Ta", "Ta", "Ta", "Ta", "Ni", "Ni", "Ni", "Ni", "Ni", "Ni", "Ni", "Ni", "Ni", "Ni", "Ni", "Ni", "Ni", "Ni", "Ni", "Ni", "Ga", "Ga", "Ga", "Ga", "Ga", "Sb", "Sb", "Sb", "As", "As", "As", "Ga", "Ga", "Ga", "Ga", "Ga", "Ga", "Sb", "Sb", "Sb", "As", "Ga", "As", "Ga", "As", "Ga", "Ga", "Sb", "Ga", "Sb", "Ga", "Sb", "As", "Ga", "As", "Ga", "As", "Ga", "Ga", "Sb", "Ga", "Sb", "Ga", "Sb", "As", "Ga", "As", "Ga", "As", "Ga", "Ga", "Sb", "Ga", "Sb", "Ga", "Sb", "As", "As", "As", "Ga", "Ga", "Ga", "Ga", "Ga", "Sb", "Ga", "Sb", "Sb", "Ga", "As", "Ga", "Ga", "Ga", "Ga", "As", "As", "Ni", "Ni", "Ni", "Ni", "Ni", "Ni", "Ni", "Ni", "Ni", "Ni", "Ni", "Ni", "Ni", "Ni", "Ni", "Ni", "Ta", "Ta", "Ta", "Ta", "Ta", "Ta", "Ta", "Ta", "Ni", "Ni", "Ni", "Ni", "Ni", "Ni", "Ni", "Ni", "Ni", "Ni", "Ni", "Ni", "Ni", "Ni", "Ni", "Ni", "Ta", "Ta", "Ta", "Ta", "Ta", "Ta", "Ta", "Ta", "Ni", "Ni", "Ni", "Ni", "Ni", "Ni", "Ni", "Ni", "Ni", "Ni", "Ni", "Ni", "Ni", "Ni", "Ni", "Ni"], "cartesian_positions_angstrom": [[-2.634, 0.617, -15.909], [-5.712, 0.621, -15.908], [-11.984, 0.661, -15.898], [-8.894, 0.656, -15.897], [-12.041, 3.585, -15.896], [-8.838, 3.589, -15.896], [-5.768, 3.584, -15.898], [-2.579, 3.589, -15.899], [-10.442, 5.016, -14.613], [-4.169, 2.143, -14.607], [-10.436, 2.2, -14.547], [-4.178, 4.99, -14.568], [-7.349, 5.159, -14.564], [-0.992, 5.16, -14.563], [-7.221, 2.023, -14.525], [-1.134, 2.022, -14.523], [-12.148, 3.526, -13.2], [-5.82, 3.717, -13.189], [-8.729, 3.53, -13.2], [-2.526, 3.721, -13.189], [-8.907, 0.707, -13.182], [-11.97, 0.712, -13.182], [-2.697, 0.47, -13.139], [-5.651, 0.475, -13.138], [-10.441, 5.013, -12.267], [-4.172, 2.162, -12.269], [-7.41, 5.11, -11.972], [-0.936, 5.11, -11.969], [-4.175, 4.989, -11.856], [-10.436, 2.174, -11.805], [-1.251, 2.033, -11.756], [-7.1, 2.034, -11.755], [-0.058, 4.652, -9.4], [-8.291, 4.654, -9.4], [-4.176, 4.292, -9.432], [-10.437, 3.306, -9.348], [-1.952, 3.083, -9.279], [-6.399, 3.083, -9.278], [-4.175, 5.716, -7.363], [-12.523, 5.852, -7.259], [-8.355, 5.852, -7.259], [-10.439, 1.544, -7.363], [-2.114, 1.43, -7.292], [-6.236, 1.429, -7.292], [-8.351, 4.429, -5.22], [-10.439, 3.055, -5.22], [-4.176, 4.429, -5.22], [-6.264, 3.055, -5.22], [-12.527, 4.429, -5.22], [-2.088, 3.055, -5.22], [-8.351, 5.803, -3.132], [-10.439, 1.476, -3.132], [-4.176, 5.803, -3.132], [-6.264, 1.476, -3.132], [-12.527, 5.803, -3.132], [-2.088, 1.476, -3.132], [-8.351, 4.429, -1.044], [-10.439, 3.055, -1.044], [-4.176, 4.429, -1.044], [-6.264, 3.055, -1.044], [-12.527, 4.429, -1.044], [-2.088, 3.055, -1.044], [-8.351, 5.803, 1.044], [-10.439, 1.476, 1.044], [-4.176, 5.803, 1.044], [-6.264, 1.476, 1.044], [-12.527, 5.803, 1.044], [-2.088, 1.476, 1.044], [-8.351, 4.429, 3.132], [-10.439, 3.055, 3.132], [-4.176, 4.429, 3.132], [-6.264, 3.055, 3.132], [-12.527, 4.429, 3.132], [-2.088, 3.055, 3.132], [-8.351, 5.803, 5.22], [-10.439, 1.476, 5.22], [-4.176, 5.803, 5.22], [-6.264, 1.476, 5.22], [-12.527, 5.803, 5.22], [-2.088, 1.476, 5.22], [-8.363, 4.291, 7.187], [-0.046, 4.465, 7.302], [-4.148, 4.444, 7.299], [-2.096, 3.055, 7.319], [-10.537, 3.046, 7.34], [-6.19, 3.041, 7.344], [-8.374, 6.087, 8.759], [-4.019, 5.705, 9.455], [-10.518, 1.44, 9.44], [-0.133, 5.672, 9.512], [-6.202, 1.397, 9.426], [-2.103, 1.676, 9.574], [-0.419, 4.986, 11.9], [-3.603, 4.856, 11.913], [-9.89, 2.124, 11.944], [-6.782, 1.945, 11.965], [-3.508, 2.113, 12.029], [-0.653, 1.941, 12.079], [-6.743, 5.067, 12.122], [-10.045, 4.844, 12.135], [-5.238, 3.477, 13.07], [-4.998, 0.538, 13.101], [-1.954, 3.649, 13.192], [-8.233, 3.515, 13.102], [-2.186, 0.387, 13.187], [-11.639, 3.37, 13.176], [-8.49, 0.494, 13.118], [-11.414, 0.643, 13.171], [-6.754, 1.919, 14.435], [-3.583, 2.113, 14.505], [-0.615, 1.927, 14.534], [-6.735, 5.044, 14.473], [-0.422, 5.052, 14.517], [-9.865, 2.114, 14.472], [-9.959, 4.863, 14.486], [-3.693, 4.85, 14.534], [-8.366, 0.532, 15.808], [-11.442, 0.555, 15.845], [-8.3, 3.492, 15.819], [-5.166, 0.541, 15.839], [-5.235, 3.463, 15.846], [-2.108, 0.507, 15.866], [-11.509, 3.469, 15.855], [-2.042, 3.5, 15.881], [-0.531, 1.96, 17.222], [-9.87, 2.052, 17.196], [-6.797, 1.956, 17.186], [-3.622, 2.045, 17.216], [-0.476, 5.01, 17.225], [-9.915, 4.919, 17.179], [-6.754, 5.009, 17.183], [-3.677, 4.912, 17.225], [-2.115, 0.504, 18.517], [-11.42, 0.55, 18.502], [-8.376, 0.51, 18.482], [-5.174, 0.55, 18.5], [-2.04, 3.509, 18.519], [-11.498, 3.464, 18.503], [-8.296, 3.502, 18.482], [-5.253, 3.461, 18.497], [-3.654, 4.943, 19.885], [-0.498, 4.975, 19.879], [-9.905, 4.941, 19.856], [-6.764, 4.974, 19.86], [-3.637, 2.023, 19.874], [-0.513, 1.99, 19.877], [-9.889, 2.021, 19.867], [-6.783, 1.989, 19.862], [-2.111, 0.527, 21.246], [-11.43, 0.537, 21.237], [-8.369, 0.513, 21.232], [-5.178, 0.547, 21.242], [-2.038, 3.489, 21.245], [-11.5, 3.471, 21.239], [-8.299, 3.493, 21.234], [-5.249, 3.468, 21.241], [-3.65, 4.922, 22.548], [-0.508, 4.997, 22.541], [-9.906, 4.91, 22.528], [-6.76, 4.996, 22.537], [-3.637, 2.056, 22.536], [-0.504, 1.966, 22.538], [-9.893, 2.041, 22.534], [-6.79, 1.967, 22.536]]}}], "notes_on_the_results": {"notes": ["at electron barriers under 0.19 eV the Fermi level is inside r²SCAN's own conduction band, whose electrons may hold the barrier up", "the search could add or remove atoms at the chemical potentials given, as if from a reservoir, and the interface energy includes what that gained; had the two crystals been their only source, with pure elements left over or the alloy's proportions shifted, the same cells would give 1.18 J/m², or less if those elements reacted in turn"]}, "run_times": ["structure search with the learned potential PET-MAD, 7 runs (98 to 209 atoms): 474 to 893 s each on 16 vCPUs (AMD EPYC, Intel Xeon).", "r²SCAN relaxation in our DFT code, 3 runs (98 to 164 atoms): 244 to 1,213 s each on 16 vCPUs (Intel Xeon).", "r²SCAN single point in our DFT code (98 atoms): 510 s on 16 vCPUs (AMD EPYC).", "r²SCAN single point in our DFT code, 2 runs (150 to 164 atoms): 252 to 294 s each on 16 vCPUs (AMD EPYC, Intel Xeon)."]}